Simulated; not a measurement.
{"formula": "La2Mn3FeGe4", "space_group": "P-4m2", "property": "electric field gradients and quadrupole couplings", "method": {"name": "r²SCAN", "program": "dft", "known_error": "In our tests on 74 crystals, none a known magnet or with a U, 83 quadrupole couplings lay typically 10% from the measured ones, but small ones can be far off, and in four salts with nearly degenerate d orbitals Fe's Mössbauer splittings were mostly 1.6 to 3 times too large."}, "notes": ["The gradients are for atoms at rest. Vzz is the tensor's principal value of largest size. A coupling is the size of eQVzz/h, for the isotope's tabulated quadrupole moment Q (Stone, IAEA, INDC(NDS)-0833, 2021). A site's number counts its element's sites in the structure's order.", "The remaining notes are on the crystal's structure and ground state.", "r²SCAN puts the magnetic metals Cr, Fe and Co too low in energy beside many of their compounds, so one that has been made can seem unstable, most of all where that element is among its competing phases.", "r²SCAN can give a metal moments that are too large, or that the real one lacks, and can choose the wrong order."], "caution": "Some of these results are doubtful; see the notes after them.", "values": {"sites": {"La": {"Vzz_1e21_V_per_m2": 0.74, "asymmetry": 0.36, "isotope": "139La", "quadrupole_coupling_size_MHz": 3.69, "highest_NQR_line_MHz": 0.78}, "Mn1": {"Vzz_1e21_V_per_m2": -0.08, "asymmetry": 0.93, "Vzz_axis": "at right angles to c", "isotope": "55Mn", "quadrupole_coupling_size_MHz": 0.625, "highest_NQR_line_MHz": 0.167}, "Mn2": {"Vzz_1e21_V_per_m2": -0.39, "asymmetry": 0.42, "Vzz_axis": "at right angles to c", "isotope": "55Mn", "quadrupole_coupling_size_MHz": 3.08, "highest_NQR_line_MHz": 0.895}, "Mn3": {"Vzz_1e21_V_per_m2": -0.2, "asymmetry": 0.19, "Vzz_axis": "along c", "isotope": "55Mn", "quadrupole_coupling_size_MHz": 1.56, "highest_NQR_line_MHz": 0.466}, "Fe": {"Vzz_1e21_V_per_m2": 3.72, "asymmetry": 0.02}, "Ge1": {"Vzz_1e21_V_per_m2": 12.8, "asymmetry": 0.16, "isotope": "73Ge", "quadrupole_coupling_size_MHz": 60.8, "highest_NQR_line_MHz": 10.1}, "Ge2": {"Vzz_1e21_V_per_m2": 10.1, "asymmetry": 0.04, "isotope": "73Ge", "quadrupole_coupling_size_MHz": 47.8, "highest_NQR_line_MHz": 7.97}}}, "structure": {"cell": {"a": 4.226, "c": 10.853}, "sites": [["La", "2g", 0, 0.5, 0.2553], ["Mn", "1a", 0, 0, 0], ["Mn", "1b", 0.5, 0.5, 0], ["Mn", "1c", 0.5, 0.5, 0.5], ["Fe", "1d", 0, 0, 0.5], ["Ge", "2g", 0, 0.5, 0.6212], ["Ge", "2g", 0, 0.5, 0.8671]], "relaxed_in": "r²SCAN", "starting_structure": "a guess, made by putting other elements into another crystal's structure, and relaxing or resizing it with learned potentials"}, "ground_state": {"method": "r²SCAN", "program": "dft", "energy_above_hull_meV_per_atom": 21, "magnetic_order": "antiferromagnetic", "kind_of_order_is_decided_in_this_method": false}, "notes_on_the_results": {"notes": ["By Löwdin's projections, Mn1's d orbitals hold 5.55 electrons, and dxy + dx²−y² − (dxz + dyz)/2 − dz² is 0.00, with z along the axis of Vzz; Mn2's d orbitals hold 5.55 electrons, and dxy + dx²−y² − (dxz + dyz)/2 − dz² is −0.01, with z along the axis of Vzz; Mn3's d orbitals hold 5.59 electrons, and dxy + dx²−y² − (dxz + dyz)/2 − dz² is −0.06, with z along the axis of Vzz. These counts move charge from anions to cations, so they compare only between sites with like neighbours, and to about 0.03 electron. A positive imbalance makes Vzz more positive, but uneven p orbitals, which aren't counted, often outweigh it.", "At La, Fe, Ge1 and Ge2, a coarser mesh of k-points may change the gradient by up to a quarter, or by 0.04 × 10²¹ V/m² where it is small.", "The gradients are those of the magnetic state, whose order, uneven filling of the orbitals or slight distortion can give a site a gradient or an asymmetry that the structure's symmetry forbids. Where it makes a site's atoms differ, the largest is given. Vzz runs from −0.51 to +0.74 at La, from +11.9 to +12.8 at Ge1 and from +9.4 to +10.1 at Ge2. An NQR line leaves out the hyperfine field of that order, which would split it.", "Where the asymmetry is near 1, Vzz's sign and axis say little.", "The remaining notes are on the crystal's structure and ground state.", "The magnetic order is undecided, since the lowest states are too close to rank with confidence.", "In its magnetic order, a distortion shifts atoms by up to 0.03 Å, which is averaged out in the structure that is given."]}, "run_times": {"this_property": ["r²SCAN single point with electric field gradients, 2 runs (20 atoms, spin-polarised): 1.9 min (252 k-points) and 2.8 min (484 k-points) on 16 vCPUs (AMD EPYC).", "r²SCAN single point (20 atoms, 288 k-points, spin-polarised): 2.7 min on 16 vCPUs (AMD EPYC).", "Together these used 1.9 vCPU-hours."]}}